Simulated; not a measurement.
{"material": "ZrO2 with Sr on 3.12% of the cation sites and compensating vacancies on 1.56% of the O sites, as a (111) film at -3% biaxial strain", "series": ["Fluorite oxides with 1 Sr on cation sites and 1 anion vacancy, in a cell of 32 formula units, as a (111) film at -3% strain: the host changes", "ZrO2 with 1 Sr on cation sites and 1 anion vacancy, in a cell of 32 formula units, as a (111) film: the strain changes", "ZrO2 with 1 X on cation sites and 1 anion vacancy, in a cell of 32 formula units, as a (111) film at -3% strain: the element X changes"], "method": "Plane-wave PAW DFT in our DFT code, with static nuclei, in a neutral periodic cell of 32 formula units, Zr31SrO63. Structures were searched with the learned potential PET-MAD, which also proposed the steps, and relaxed on r²SCAN+rVV10's forces at the k-point (¼, ¼, ¼). Values in r²SCAN, PBEsol and LDA are each relaxed again in that functional, on its own lattice, and HSE06's are single points on the r²SCAN+rVV10 structures. Energies, gaps and charges are taken on four k-points that include Γ, after a search for lower electronic states, which also tries spin in the main method, and in the others if the gap is narrow. A gap is between the last filled and the first empty level there, a defect's included. The smooth cutoff is centred at 570 eV, or 510 eV in HSE06. The film is a bulk cell with no surfaces, whose plane is held at this strain from the same composition's stress-free polar phase (positive is tensile). It can stretch and shear out of that plane. The polar phase's long axis is a, its polar and spacer layers alternate along b, and its polar axis is c. Space groups are those of the pure oxides. The starting state was tested for a plateau by relaxing its atoms further, towards 0.001 eV/Å, and then its cell if they moved, and any fall of over 0.5 meV per formula unit was kept. The reversed states and any minimum on a route weren't tested so. The cations are in one fixed quasi-random arrangement. Coordinations are Hoppe's effective ones, with their weighted bond lengths. The dopants' and vacancies' sites aren't searched again in the reversed state, so it can differ in energy. Uniform reversal is a climbing elastic band on which the rows of anions along c are held in step, as is the ions' net shift along a and b. The atoms are otherwise free. A barrier is its top over the starting state. That top wasn't tested for a second unstable direction, so a lower way may lie beside it. The polarisation is half the charge that a reversal moves along c, by Berry phases. Those phases, and the images' and the reversed state's energies, are at (¼, ¼, ¼). The steepest slope is the field along c at which the band's own path would run downhill throughout. Nothing is relaxed in a field, so it only estimates the intrinsic coercive field. Real films switch by nuclei and moving walls, at lower fields. The free path holds no atoms, and its barrier depends on the cell's size. It was searched with PET-MAD, on which its way between the saddles rests. The other methods have only the saddle that is highest in the main one.", "known_errors": ["The checks against measurements give mean differences, for r²SCAN+rVV10 unless another method is named. Our marks were set beforehand. A value's is in brackets, and changes between compositions or stresses have to be within 50% of their size, with 80% going the right way.", "The polarisation by the tetragonal route, against spontaneous ones inferred from Y-doped HfO2 films: 12% off on 3 values (mark 20%). This met our marks.", "That polarisation, against √3 times the remanent one of (111) HfO2 films with Ce, Y or Zr: 2.1 times as large on 5 values (mark 20%); the changes are 46% off; 2 of 2 go the right way. This missed our marks. A remanent value counts only the part of a film that is polar and switches.", "The steepest slope of a uniform reversal's energy against its polarisation, on the route where it's least, against the coercive fields along c of (111) HfO2 films with Ce, Y or Zr: 7.7 times as large on 5 values (mark 50%). This missed our marks. Films switch by nuclei and moving walls.", "Barriers have no measured values. Other dopants weren't checked, nor the effects of vacancies or strain.", "VASP's r²SCAN+rVV10 differs by 4% on 22 barriers (of 74 meV per formula unit on average).", "In undoped crystals, on 24 barriers (of 106 meV per formula unit on average), the differences from the RPA are 5% for r²SCAN+rVV10, 7% for r²SCAN, 5% for PBEsol, 9% for LDA and 12% for HSE06.", "The free path is searched twice, the second time harder, and the lower sound one is kept. ", "Our DFT code warns that the Berry phases' mesh is coarse, but 2×2×4 k-points changed 15 polarisations by 0.3% at most.", "Another quasi-random arrangement of the dopants changed 48 uniform barriers by 11% on average, and 37 meV per formula unit at most."], "doubts": ["Some of these results are doubtful; see the notes after them."], "starting_state": {"r²SCAN+rVV10": {"a_b_c_A": [5.215, 5.014, 5.054], "angles_deg": [87.7, 87.9, 87.9], "volume_per_cation_site_A3": 32.97, "by_element": {"Sr": {"coordination": 6.3, "bond_A": 2.422, "bader_charge_e": 1.58}, "Zr": {"coordination": 6.6, "bond_A": 2.122, "bader_charge_e": 2.68}, "O": {"coordination": 3.3, "bond_A": 2.123, "bader_charge_e": -1.34}}, "mean_anion_shifts_from_fluorite_A": {"tetragonal_along_a": 0.347, "polar_along_c": 0.305, "antipolar_along_c": 0.301}, "mean_stress_in_the_plane_GPa": -12.3}, "gap_eV": {"r²SCAN+rVV10": 4.0, "HSE06": 5.11}}, "uniform_reversal": {"by the tetragonal structure": {"motion": "The threefold oxygens go back through their fluorite sites, and the same layers end polar.", "no_band_to_a_reversed_state": "In r²SCAN+rVV10 the reversed state relaxed to a structure nearer to the tetragonal phase. It ended 0.31 Å rms from the pure tetragonal phase, with 0 atoms over 0.7 Å from its sites, and 16% of the way to the polar phase.", "HSE06_along_the_band": {"about": "The r²SCAN+rVV10 top is image 3, where the start is 0. HSE06 was run on each inner image whose r²SCAN+rVV10 energy over the start is positive and exceeds 80% of HSE06's at that top, and its highest counts as its top. Its own path wasn't relaxed.", "energy_by_image_meV_per_formula_unit": {"2": 15.8, "3": 20.7}}, "r²SCAN+rVV10": {"tetragonal_minimum": "a distorted one, in which only 0% of the Hf and Zr that could have eight bonds keep them", "anions'_mean_travel_against_the_cations_A": 0.379, "effective_charge_of_an_anion_over_that_travel_e": -1.98, "images": {"charge_switched_uC_per_cm2": [0.0, 8.4, 16.5, 25.2, 42.4, 60.8, 71.8], "energy_meV_per_formula_unit": [0.0, 10.4, 25.9, 32.3, 14.6, -14.4, -25.4], "largest_force_left_eV_per_A": 0.05}}, "top": {"r²SCAN+rVV10": {"a_b_c_A": [5.267, 5.048, 5.089], "angles_deg": [87.0, 86.9, 86.9], "volume_per_cation_site_A3": 33.69, "by_element": {"Sr": {"coordination": 6.6, "bond_A": 2.415, "bader_charge_e": 1.59}, "Zr": {"coordination": 6.3, "bond_A": 2.115, "bader_charge_e": 2.68}, "O": {"coordination": 3.2, "bond_A": 2.12, "bader_charge_e": -1.34}}, "mean_anion_shifts_from_fluorite_A": {"tetragonal_along_a": 0.321, "polar_along_c": 0.168, "antipolar_along_c": 0.161}, "mean_stress_in_the_plane_GPa": -9.5}, "gap_eV": {"r²SCAN+rVV10": 4.06, "HSE06": 5.18}}}, "with the layers changing roles": {"motion": "The spacer layers turn polar as the polar ones turn into spacers. Halfway is the Pbcn structure, or the tetragonal one where the antipolar shift vanishes.", "no_band_to_a_reversed_state": "In r²SCAN+rVV10 the reversed state relaxed to a structure nearer to the tetragonal phase. It ended 0.31 Å rms from the pure tetragonal phase, with 0 atoms over 0.7 Å from its sites, and 16% of the way to the polar phase."}, "across the cation planes": {"motion": "The threefold oxygens go on through a plane of cations, by the Pbcm structure. That moves charge the opposite way to the other two routes.", "barrier_meV_per_formula_unit": {"r²SCAN+rVV10": 101.6, "r²SCAN": 113.5, "PBEsol": 105.9, "LDA": 102.6, "HSE06": 130.8}, "polarisation_uC_per_cm2": {"r²SCAN+rVV10": 61.3, "r²SCAN": 63.4, "PBEsol": 62.3, "LDA": 62.0}, "steepest_slope_as_a_field_there_and_back_MV_per_cm": {"r²SCAN+rVV10": [12.4, 15.2], "r²SCAN": [13.3, 16.1], "PBEsol": [13.2, 16.7], "LDA": [13.3, 17.3]}, "reversed_state's_energy_meV_per_formula_unit": {"r²SCAN+rVV10": -2.8, "r²SCAN": -2.3, "PBEsol": -2.3, "LDA": -2.8}, "r²SCAN+rVV10": {"polarisation_normal_to_the_film_uC_per_cm2": 37.0, "anions'_mean_travel_against_the_cations_A": 0.636, "effective_charge_of_an_anion_over_that_travel_e": -2.01, "images": {"charge_switched_uC_per_cm2": [0.0, 8.1, 18.4, 31.6, 47.4, 65.5, 80.8, 94.2, 105.7, 115.1, 122.6], "energy_meV_per_formula_unit": [0.0, 5.6, 25.1, 58.1, 90.1, 101.8, 89.1, 55.1, 20.2, 2.0, -2.8], "largest_force_left_eV_per_A": 0.05}}, "top": {"r²SCAN+rVV10": {"a_b_c_A": [5.22, 4.984, 5.007], "angles_deg": [88.6, 88.3, 88.1], "volume_per_cation_site_A3": 32.52, "by_element": {"Sr": {"coordination": 6.0, "bond_A": 2.434, "bader_charge_e": 1.58}, "Zr": {"coordination": 6.1, "bond_A": 2.113, "bader_charge_e": 2.67}, "O": {"coordination": 3.1, "bond_A": 2.106, "bader_charge_e": -1.34}}, "mean_anion_shifts_from_fluorite_A": {"tetragonal_along_a": 0.369, "polar_along_c": 0.636, "antipolar_along_c": 0.636}, "mean_stress_in_the_plane_GPa": -9.2}, "gap_eV": {"r²SCAN+rVV10": 3.78, "HSE06": 4.87}}}}, "lowest_free_path_found": {"search": "PET-MAD relaxed 2 paths, towards 1 reversed state. The one that was kept, by its r²SCAN+rVV10 top, began as the route across the cation planes, taken by single rows of oxygen. It has 6 high summits in PET-MAD, of which r²SCAN+rVV10 refined 1.", "barrier_meV_per_formula_unit": {"r²SCAN+rVV10": 18.1, "r²SCAN": 19.4, "PBEsol": 18.0, "LDA": 19.1, "HSE06": 22.1}, "PET-MAD": {"deepest_well_on_the_way_under_both_polar_states_meV_per_formula_unit": 20}, "r²SCAN+rVV10": {"barrier_eV_per_cell": 0.58, "barrier_over_the_lowest_uniform_one": 0.18, "rows_of_oxygen_at_the_top": {"under a fifth of the way": 7, "on their way": 1, "over four fifths of the way": 0}}, "top": {"r²SCAN+rVV10": {"a_b_c_A": [5.207, 5.019, 5.065], "angles_deg": [87.6, 87.8, 87.9], "volume_per_cation_site_A3": 33.02, "by_element": {"Sr": {"coordination": 6.4, "bond_A": 2.426, "bader_charge_e": 1.58}, "Zr": {"coordination": 6.5, "bond_A": 2.121, "bader_charge_e": 2.67}, "O": {"coordination": 3.3, "bond_A": 2.12, "bader_charge_e": -1.34}}, "mean_anion_shifts_from_fluorite_A": {"tetragonal_along_a": 0.348, "polar_along_c": 0.365, "antipolar_along_c": 0.365}, "mean_stress_in_the_plane_GPa": -10.9}, "gap_eV": {"r²SCAN+rVV10": 4.02, "HSE06": 5.14}}}, "changes": {"from": "ZrO2 with Sr on 3.12% of the cation sites and compensating vacancies on 1.56% of the O sites, as a (111) film at 0% biaxial strain", "the barrier to uniform reversal across the cation planes, in meV per formula unit": {"r²SCAN+rVV10": -27.9, "r²SCAN": -26.6, "PBEsol": -27.0, "LDA": -29.9, "HSE06": -27.8, "methods_agree_on_the_sign": "yes"}, "the barrier on the lowest free path found, in meV per formula unit": {"r²SCAN+rVV10": -13.7, "r²SCAN": -11.2, "PBEsol": -11.8, "HSE06": -6.7, "methods_agree_on_the_sign": "yes among these, but there is no value in LDA", "note": "The other case's record lists a doubt on this. The two paths lead to different reversed states, by different routes, which the methods can rank differently."}, "the polarisation that reverses across the cation planes, in μC/cm²": {"r²SCAN+rVV10": -3.2, "r²SCAN": -2.5, "PBEsol": -2.3, "LDA": -2.6, "methods_agree_on_the_sign": "yes"}}, "r²SCAN+rVV10_structure_at_the_top_across_the_cation_planes": {"cell_A": [[10.438, 0.137, 0.105], [0.192, 9.965, 0.105], [0.192, 0.137, 10.011]], "fractional_positions": {"Sr": "0.0003 0.9817 0.9822", "Zr": "0.0175 0.0070 0.4779; 0.9858 0.2442 0.2237; 0.9880 0.2411 0.7235; 0.0154 0.5124 0.9760; 0.0180 0.5073 0.4743; 0.9901 0.7384 0.2367; 0.9861 0.7393 0.7121; 0.2348 0.0174 0.2357; 0.2326 0.0123 0.7379; 0.2603 0.2356 0.9786; 0.2665 0.2380 0.4788; 0.2364 0.5141 0.2328; 0.2356 0.5140 0.7376; 0.2698 0.7441 0.9770; 0.2701 0.7396 0.4830; 0.5153 0.0140 0.9759; 0.5189 0.0108 0.4757; 0.4845 0.2447 0.2247; 0.4847 0.2422 0.7192; 0.5127 0.5072 0.9748; 0.5152 0.5092 0.4717; 0.4837 0.7459 0.2189; 0.4845 0.7446 0.7199; 0.7374 0.0181 0.2305; 0.7375 0.0203 0.7377; 0.7647 0.2397 0.9778; 0.7685 0.2430 0.4760; 0.7362 0.5160 0.2312; 0.7353 0.5095 0.7367; 0.7517 0.7391 0.9724; 0.7601 0.7315 0.4813", "O": "0.1288 0.1492 0.1068; 0.1253 0.1564 0.3549; 0.1262 0.1454 0.6012; 0.1283 0.1628 0.8492; 0.0530 0.4360 0.2383; 0.1992 0.4267 0.4687; 0.0533 0.4296 0.7484; 0.2006 0.4324 0.9759; 0.1210 0.6633 0.0996; 0.1307 0.6543 0.3565; 0.1301 0.6393 0.6005; 0.1202 0.6663 0.8530; 0.0567 0.9234 0.2607; 0.2022 0.9274 0.4792; 0.0554 0.9225 0.7308; 0.2177 0.9308 0.9597; 0.3762 0.0996 0.1050; 0.3784 0.1026 0.3535; 0.3768 0.0959 0.6048; 0.3794 0.1101 0.8519; 0.3025 0.3261 0.2327; 0.4497 0.3236 0.4827; 0.3033 0.3282 0.7134; 0.4444 0.3255 0.9933; 0.3746 0.5985 0.1046; 0.3784 0.6082 0.3523; 0.3779 0.5941 0.6048; 0.3767 0.6073 0.8533; 0.3032 0.8281 0.2209; 0.4522 0.8232 0.4915; 0.3034 0.8220 0.7187; 0.4573 0.8238 0.9935; 0.6228 0.1492 0.1026; 0.6261 0.1564 0.3534; 0.6272 0.1457 0.6004; 0.6227 0.1589 0.8523; 0.5559 0.4294 0.2407; 0.6989 0.4332 0.4727; 0.5538 0.4260 0.7470; 0.7010 0.4324 0.9704; 0.6239 0.6454 0.1001; 0.6278 0.6596 0.3489; 0.6262 0.6441 0.6047; 0.6217 0.6562 0.8522; 0.5601 0.9254 0.2422; 0.7030 0.9224 0.4699; 0.5585 0.9257 0.7432; 0.7060 0.9372 0.9741; 0.8657 0.1189 0.1109; 0.8786 0.1029 0.3539; 0.8764 0.0976 0.6026; 0.8704 0.1198 0.8482; 0.8047 0.3313 0.2446; 0.9512 0.3244 0.4827; 0.8036 0.3273 0.7092; 0.9437 0.3323 0.9944; 0.8763 0.6111 0.1001; 0.8750 0.6094 0.3530; 0.8737 0.5962 0.6048; 0.8771 0.6102 0.8544; 0.8265 0.8410 0.1783; 0.9436 0.8193 0.4986; 0.8123 0.8320 0.7651"}}, "notes_on_the_results": {"doubts": ["In PET-MAD the free path passes through a structure 20 meV per formula unit below both polar states. The barrier that is given counts from the start, and the climb out of that structure is larger."]}, "run_times": ["tighter r²SCAN+rVV10 relaxations of the phases in our DFT code, 5 runs (95 atoms): 86 to 136 s each on 8 vCPUs (AMD EPYC, Intel Xeon).", "one route's r²SCAN+rVV10 relaxations and elastic bands in our DFT code, with starts and steps from PET-MAD, 3 runs (95 atoms): 406 to 1,318 s each on 8 vCPUs (AMD EPYC, Intel Xeon).", "a search for paths with PET-MAD, and its r²SCAN+rVV10 saddles in our DFT code, 2 runs (95 atoms): 527 to 663 s each on 16 vCPUs (Intel Xeon).", "r²SCAN+rVV10 single points in our DFT code, with a search for lower electronic states and Bader charges (95 atoms): 2,160 s on 8 vCPUs (Intel Xeon).", "the phases, bands and saddle relaxed again in r²SCAN, in our DFT code, with steps from PET-MAD (95 atoms): 822 s on 8 vCPUs (AMD EPYC).", "tighter r²SCAN relaxations of the phases in our DFT code (95 atoms): 342 s on 8 vCPUs (Intel Xeon).", "r²SCAN single points in our DFT code, with a search for lower electronic states (95 atoms): 831 s on 8 vCPUs (Intel Xeon).", "the phases, bands and saddle relaxed again in PBEsol, in our DFT code, with steps from PET-MAD (95 atoms): 853 s on 8 vCPUs (Intel Xeon).", "tighter PBEsol relaxations of the phases in our DFT code (95 atoms): 392 s on 8 vCPUs (Intel Xeon).", "PBEsol single points in our DFT code, with a search for lower electronic states (95 atoms): 149 s on 8 vCPUs (AMD EPYC).", "the phases, bands and saddle relaxed again in LDA, in our DFT code, with steps from PET-MAD (95 atoms): 2,498 s on 8 vCPUs (Intel Xeon).", "tighter LDA relaxations of the phases in our DFT code (95 atoms): 151 s on 8 vCPUs (AMD EPYC).", "LDA single points in our DFT code, with a search for lower electronic states (95 atoms): 192 s on 8 vCPUs (Intel Xeon).", "HSE06 single points in our DFT code, with a search for lower electronic states (95 atoms): 1,667 s on 16 vCPUs (Intel Xeon).", "r²SCAN+rVV10 single points in our DFT code, with a search for lower electronic states and Berry phases (95 atoms): 688 s on 8 vCPUs (AMD EPYC).", "r²SCAN single points in our DFT code, with a search for lower electronic states and Berry phases (95 atoms): 854 s on 8 vCPUs (Intel Xeon).", "PBEsol single points in our DFT code, with a search for lower electronic states and Berry phases (95 atoms): 218 s on 8 vCPUs (Intel Xeon).", "LDA single points in our DFT code, with a search for lower electronic states and Berry phases (95 atoms): 162 s on 8 vCPUs (Intel Xeon).", "HSE06 single points in our DFT code, with a search for lower electronic states (95 atoms): 24 s on one H100."]}